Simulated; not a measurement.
{"formula": "Na2InMoF8", "space_group": "Cmmm", "property": "band gap", "method": {"name": "HSE06, without phonons or spin–orbit coupling", "program": "dft", "known_error": "In our one test on a magnet of a 4d or 5d metal HSE06's gap was about 2 eV wider than the measured one, and in 44 magnetic insulators of 3d metals it missed by 0.7 eV on average."}, "notes": ["The least direct gap is taken within one spin.", "Excitations within a partly filled d shell can absorb light far below this gap.", "HSE06 with spin–orbit coupling isn't set up here for magnets.", "Spin–orbit coupling, which is left out, may change this gap.", "An atomic sphere holds only a third to three quarters of a 4d or 5d ion's spin.", "The remaining notes are on the crystal's structure and ground state.", "The gap in r²SCAN+U may be too narrow, but a U on Mo or W can also open a gap in a crystal that is really a metal.", "r²SCAN+U can choose the wrong magnetic order, or give one to a crystal that really has none."], "caution": "The crystal's structure or ground state is in some doubt; see the notes after the results.", "values": {"band_gap_eV": 3.08, "gap_type": "between opposite spins", "valence_top_at": "Γ", "conduction_bottom_at": "Γ", "least_direct_gap_eV": 3.28, "least_direct_gap_at": "Γ", "band_gap_with_spin_orbit_eV": null, "sizes_of_the_largest_moments_within_atomic_spheres_μB": {"Mo": 1.7}}, "structure": {"cell": {"a": 7.009, "b": 7.2, "c": 6.728}, "sites": [["Na", "4k", 0, 0, 0.2527], ["In", "2b", 0.5, 0, 0], ["Mo", "2c", 0.5, 0, 0.5], ["F", "4g", 0.2123, 0, 0], ["F", "4h", 0.211, 0, 0.5], ["F", "8n", 0, 0.32, 0.2533]], "relaxed_in": "r²SCAN+U (U = 2.7 eV on Mo)", "starting_structure": "a calculated one from the Alexandria database"}, "ground_state": {"method": "r²SCAN+U", "program": "dft", "energy_above_hull_meV_per_atom": 18, "band_gap_eV": 3.01, "magnetic_order": "ferromagnetic", "kind_of_order_is_decided_in_this_method": false}, "notes_on_the_results": {"notes": ["The valence top is in the majority spin, and the conduction bottom in the other.", "The remaining notes are on the crystal's structure and ground state.", "The magnetic order is undecided, since the lowest states are too close to rank with confidence."]}, "run_times": {"this_property": ["HSE06 single point with band energies (12 atoms, 32 k-points, bands at 1 k-point, spin-polarised): 12 s on 16 vCPUs (AMD EPYC).", "PBEsol+U single point (12 atoms, 3×3×3 k-mesh, spin-polarised): 11 s on 4 vCPUs (Intel Xeon).", "HSE06 single point (12 atoms, 32 k-points, spin-polarised): 18 s on 16 vCPUs (Intel Xeon).", "Together these used 8.7 vCPU-minutes."]}}